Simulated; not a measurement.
{"step": "Al(C2H5)(acac)* → Al(C2H5)* + acac*", "abbreviations": {"acac": "acetylacetonate, C5H7O2"}, "face": "NiAl(110)", "about": "Part of a network of reactions for the thermal atomic layer deposition of NiAl on itself. The slab was cut from the crystal at rev-vdW-DF2's lattice (a = 2.881 Å), and is 6.2 Å thick, with its lowest 50% of atoms held and Al and Ni outermost. In rev-vdW-DF2 it had the lowest surface energy of 8 endings of 5 low-index faces that aren't polar, each in its smallest cell, at chemical potentials midway between those of the film's equilibria with its two neighbouring solids. In rev-vdW-DF2's tests of this slab with Cl, CO and an adatom, a finer k-mesh than the energies' moved an energy of adsorption by up to 0.02 eV (1.2%), a wider cell (where the site was the same) by 0.01 eV (1.1%), and more held layers by 0.04 eV (2.9%), where the percentages are of those energies' mean size.", "method": "Plane-wave PAW DFT in our DFT code. rev-vdW-DF2 made the structures and vibrations, from starts that learned potentials proposed, and r²SCAN+rVV10, optB88-vdW and RPBE are single points on those structures. optB88-vdW is close kin to rev-vdW-DF2, so their agreement shows little, and RPBE has no dispersion, so it binds large fragments too weakly. A star marks what is adsorbed. Each fragment is alone in its cell on a clean face, where a film that grows is crowded and rough. Energies are electronic, with no zero-point energy unless they say so. The slab is Al56Ni56, with its lowest 56 atoms held, in a cell of 1.64 nm² by 25 Å, with a dipole correction. Its k-mesh is 2×2 shifted for structures and 3×3 for energies, which are extrapolated from a Gaussian smearing of 0.2 eV. Each energy had a search for lower electronic states. rev-vdW-DF2's also tested for a magnet, and the other methods have spin only where it found one. Wavenumbers are with the slab held still, so by the reduced mass the stretch of a bond to one of its atoms is too low, by up to about half where that atom is much the lighter. Reactants and products are each at their lowest found, and apart, from runs that aren't among those timed here. Atoms count as bonded within 1.22 times the sum of their covalent radii plus 0.1 Å, and hollows of different stacking aren't told apart.", "search": "The learned potential PET-MAD began 32 scans, and refined the lowest, which it also tried at 24 other places. Another learned potential climbed from 32 copies of the lowest tops. DFT tried 2 of the lowest paths, and a lower one may exist. Moves between sites and conformers are taken to be faster than the step. One calculator jumped between all these structures, which is the likely cause of any warning on its trajectory's energy.", "known_errors": ["Against 15 barriers of small molecules on Ru, Rh, Ir and NiAl, derived from measurements (three are those of functionals that match molecular beams, one of them RPBE), the mean absolute error was 0.41 eV (46% of the mean size) in rev-vdW-DF2, 0.50 (55%) in r²SCAN+rVV10, 0.35 (39%) in optB88-vdW and 0.16 (18%) in RPBE. On average rev-vdW-DF2 put the 7 from the gas 0.56 eV (77%) too low, the 5 splittings on the surface 0.29 eV (31%) too low and the 3 recombinations 0.28 eV (22%) too high. In rev-vdW-DF2, 29 differences between them of over 0.2 eV (0.87 on average) were 58% off, and 86% had the right sign. So rev-vdW-DF2 missed our pass mark (0.2 eV and 25%, with differences under 50% off and 85% right in sign). RPBE met it. Trends between faces are barely tested. No measured case had a halogen, a precursor or a large ligand, or was on Mo or a silicide.", "In all 26 whole reactions that were checked against tabulated enthalpies (of metal halides, carbonyls and RuO₄), all four methods put the way from the gaseous precursor to the film too far uphill, by a mean 1.6 to 1.9 eV a molecule (47% to 57% of the mean size). Their spread doesn't show this error, and how it's shared among the steps is unknown.", "A random 162 steps were searched again on PET-MAD alone, about three times as hard and from another seed. In rev-vdW-DF2 its top was over 0.1 eV lower (about 14% of a typical barrier) in 24, and that much higher in 11. Only 10 of the lower ones were converged saddles that lead to the products, and those were at most 0.5 eV lower.", "As a test of the program alone, VASP made r²SCAN+rVV10 single points on the same structures for 1099 steps of smaller fragments without spin. Its barriers differed from our DFT code's by a mean 0.004 eV (0.6% of their mean size), and by at most 0.03."], "outcome": "The top is a saddle that was converged on DFT's forces, with a negative curvature along its mode. DFT relaxations from its two sides gave the structures before and after it. Those could stop at 0.05 eV/Å, so either may be a shelf and no true minimum.", "top_above_the_reactants_eV": {"rev-vdW-DF2": 1.11, "r²SCAN+rVV10": 1.22, "optB88-vdW": 1.11, "RPBE": 1.28, "range": "0.17 eV, 14% of their mean size (0.11 eV without RPBE)"}, "reaction_energy_eV": {"rev-vdW-DF2": 0.85, "r²SCAN+rVV10": 0.85, "optB88-vdW": 0.86, "RPBE": 0.79, "range": "0.07 eV, 8% of their mean size (0.01 eV without RPBE)", "signs": "agree"}, "rates": {"about": "By transition-state theory, at kT/h over the highest in free energy of the top and the two sides, with no tunnelling, diffusion or count of equivalent paths. Where two fragments meet, a constant is per site, and is to be multiplied by both coverages. The adsorbate's atoms vibrate harmonically on a rigid slab, with imaginary modes and those under 50 cm⁻¹ raised to that, which understates the entropy of what is loosely bound.", "°C": [200, 300, 400], "forward": {"rev-vdW-DF2_zero_point_change_to_the_top_eV": -0.05, "rev-vdW-DF2_prefactor_over_the_top_at_300_°C_per_s": "7.2e+12", "log10_rate_constant_per_s": {"rev-vdW-DF2": [1.4, 3.5, 4.9], "r²SCAN+rVV10": [0.3, 2.6, 4.1], "optB88-vdW": [1.5, 3.5, 5.0], "RPBE": [-0.3, 2.0, 3.7], "range": [1.8, 1.5, 1.3], "range_without_RPBE": [1.2, 0.9, 0.9]}}, "backward": {"rev-vdW-DF2_zero_point_change_to_the_top_eV": -0.03, "rev-vdW-DF2_prefactor_over_the_top_at_300_°C_per_s": "2.5e+12", "log10_rate_constant_per_s": {"rev-vdW-DF2": [9.9, 10.3, 10.6], "r²SCAN+rVV10": [8.8, 9.4, 9.9], "optB88-vdW": [10.1, 10.5, 10.8], "RPBE": [7.5, 8.3, 9.0], "range": [2.6, 2.2, 1.8], "range_without_RPBE": [1.3, 1.1, 0.9]}}}, "in_rev-vdW-DF2": {"apart": {"Al(C2H5)(acac)*": "Al to 1 Al and 1 Ni", "Al(C2H5)*": "Al to 2 Al and 2 Ni", "acac*": "O to 1 Al (×2)"}, "along_the_path": {"before": {"eV_against_the_top_on_the_structures_mesh": -1.05, "parting_Al1–O22_Å": 1.85, "bonded": "Al to 1 Ni"}, "top": {"eV_against_the_top_on_the_structures_mesh": 0.0, "parting_Al1–O22_Å": 2.7, "bonded": "Al to 2 Al and 2 Ni; O to 1 Al (×2)"}, "after": {"eV_against_the_top_on_the_structures_mesh": -0.11, "parting_Al1–O22_Å": 3.54, "bonded": "Al to 2 Al and 2 Ni; O to 1 Al (×2)"}}, "at_the_top": {"bonds_to_the_slab_Å": {"Al1–Ni(s)": [2.31, 2.58], "Al1–Al(s)": [2.83, 2.84], "O14–Al(s)": [1.91], "O22–Al(s)": [1.91]}, "own_bonds_Å": {"Al1–C2": 1.97, "C2–C5": 1.54, "C9–C13": 1.5, "C13–O14": 1.3, "C13–C15": 1.4, "C15–C17": 1.4, "C17–C18": 1.5, "C17–O22": 1.3}, "bader_charge_e": -0.11, "bader_charges_e": {"Al1": 1.6, "C2": -0.67, "C5": 0.04, "C9": 0.01, "C13": 0.73, "O14": -1.34, "C15": -0.03, "C17": 0.73, "C18": 0.0, "O22": -1.34}, "work_function_eV": {"clean": 4.87, "with_it": 3.96}, "d_band_centre_of_the_bonded_atoms_when_clean_eV": -1.54, "largest_move_of_a_slab_atom_Å": 0.25, "wavenumbers_cm-1": "115i 26 39 46 58 74 87 90 107 114 126 137 168 179 187 205 208 274 292 358 422 482 522 594 611 620 625 801 900 925 926 930 974 994 1001 1005 1010 1166 1177 1209 1247 1317 1340 1343 1363 1390 1402 1404 1410 1423 1444 1453 1472 1513 2899 2900 2922 2927 2965 2978 2978 2983 2997 3049 3050 3108", "structure_Å": "Al1 0.00 0.00 1.76; C2 -0.34 -0.12 3.69; H3 0.61 -0.06 4.25; H4 -0.75 -1.13 3.87; C5 -1.33 0.94 4.20; H6 -2.30 0.89 3.68; H7 -1.54 0.82 5.28; H8 -0.95 1.96 4.06; C9 4.42 0.05 3.68; H10 4.80 0.54 4.58; H11 4.18 -1.00 3.90; H12 5.22 0.02 2.91; C13 3.23 0.72 3.10; O14 2.69 0.16 2.06; C15 2.74 1.92 3.65; H16 3.25 2.28 4.54; C17 1.78 2.78 3.09; C18 1.54 4.14 3.66; H19 2.13 4.33 4.56; H20 1.80 4.89 2.89; H21 0.47 4.27 3.87; O22 1.08 2.46 2.04; Al(s) -1.57 1.48 -0.07; Al(s) 0.88 -1.98 -0.07; Ni(s) 0.78 0.54 -0.34; Ni(s) -1.46 -1.03 -0.11; Al(s) 3.17 -0.24 0.24; Al(s) 0.84 3.06 0.24"}}, "notes": ["Whatever has over nine atoms other than H is in a wider cell than the rest. Each energy is taken against its own cell's clean slab."], "run_times": ["a search for a fragment's poses with the learned potential PET-MAD (134 atoms): 1,159 s on 16 vCPUs (AMD EPYC).", "a search for a step's saddles with the learned potential PET-MAD (134 atoms): 2,853 s on 16 vCPUs (AMD EPYC).", "rev-vdW-DF2 search for a saddle and its ends in our DFT code, with the learned potential PET-MAD choosing the steps (134 atoms): 1,387 s on 16 vCPUs (AMD EPYC).", "rev-vdW-DF2 relaxation of a slab in our DFT code (112 atoms): 39 s on 16 vCPUs (AMD EPYC).", "rev-vdW-DF2 single point on a slab in our DFT code, with a search for lower electronic states, 3 runs (112 to 134 atoms): 30 to 340 s each on 16 vCPUs (AMD EPYC).", "r²SCAN+rVV10 single point on a slab in our DFT code, with a search for lower electronic states, 2 runs (112 to 134 atoms): 181 to 823 s each on 16 vCPUs (AMD EPYC, Intel Xeon).", "optB88-vdW single point on a slab in our DFT code, with a search for lower electronic states, 2 runs (112 to 134 atoms): 49 to 88 s each on 16 vCPUs (AMD EPYC).", "RPBE single point on a slab in our DFT code, with a search for lower electronic states, 2 runs (112 to 134 atoms): 39 to 62 s each on 16 vCPUs (AMD EPYC, Intel Xeon).", "searches for saddles and their ends with a learned potential, and not DFT (134 atoms): 13 s on one shared H100.", "rev-vdW-DF2 force constants of an adsorbate by finite differences in our DFT code, 4 runs (134 atoms): 672 to 1,836 s each on 16 vCPUs (AMD EPYC, Intel Xeon)."]}